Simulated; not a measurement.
{"formula": "Li2GeO3", "space_group": "Cmc2_1", "property": "point defect", "of": {"defect": "Ge vacancy"}, "method": {"name": "r²SCAN supercell at one k-point, searched from several starting structures in PBEsol, corrected for its size, and set against HSE06's band edges", "program": "VASP 6.6.1, with our DFT code for the band edges and the permittivity, and pydefect 0.10.1 for the correction"}, "notes": ["Charges from +2 to −4 were calculated, in a supercell of 72 atoms whose images lie 9.6 Å apart. There, at one mean-value k-point, away from Γ, VASP relaxed 58 defect structures with PBEsol, and then, with r²SCAN, the best at each charge that the defect held. A relaxation stops, often at its first step in the second functional, once it is predicted to gain under 4 meV more in the first or 8 meV in the second, and that gain is counted. One that runs out of steps may have up to 50 meV left. The size correction (after Kumagai and Oba) uses a static permittivity of 5.8 to 7.5 by axis.", "The remaining notes are on the crystal's structure and ground state.", "The gap in r²SCAN is typically 20 to 30% too narrow, by our tests."], "caution": "Some of these results are doubtful; see the notes after them.", "values": {"stable_charges": null, "transition_levels": null, "formation_energy_with_fermi_level_at_valence_band_top_eV": null, "formation_energy_with_fermi_level_in_mid_gap_eV": null}, "structure": {"cell": {"a": 9.583, "b": 5.449, "c": 4.852}, "sites": [["Li", "8b", 0.1755, 0.158, 0], ["Ge", "4a", 0, 0.3209, 0.4912], ["O", "4a", 0, 0.3655, 0.8621], ["O", "8b", 0.1532, 0.1813, 0.3974]], "relaxed_in": "r²SCAN", "starting_structure": "a measured one from the Crystallography Open Database"}, "ground_state": {"method": "r²SCAN", "program": "our DFT code", "energy_above_hull_meV_per_atom": 5, "magnetic_order": "none"}, "notes_on_the_results": {"notes": ["The band edges are HSE06's, by our DFT code, 5.7 eV apart. Aligned by the mean electrostatic potential, HSE06's valence-band top lies 0.84 eV below r²SCAN's, and its conduction-band bottom 0.35 eV above r²SCAN's, whose gap is 4.48 eV with the supercell's settings. Unless it is said below, a deep level stays put while those edges move, so its depth changes by that edge's shift.", "The defect's levels aren't settled, since at a charge of −2 a run didn't finish or didn't settle.", "The study goes on without counting those runs of the defect, so none of the numbers below is settled. As the Fermi level rises through the gap, the defect's charge goes from +1 to 0, then −1, then −2. (+1/0) lies 1.53 eV above the valence-band top and 4.14 eV below the conduction-band bottom. (0/−1) lies 2.77 eV above the valence-band top and 2.90 eV below the conduction-band bottom. (−1/−2) lies 3.32 eV above the valence-band top and 2.35 eV below the conduction-band bottom.", "At a charge of −2, one Li atom nearby moves 3.1 Å, into the empty site, and then has 4 O at 1.85 to 1.95 Å, and two O have formed a bond of 1.52 Å. At a charge of −1, with one unpaired electron and 95% of the atoms' spin on two O, one Li atom nearby moves 3.0 Å, into the empty site, and then has 4 O at 1.81 to 1.94 Å, and two O have formed a bond of 1.36 Å. At a charge of 0, with two unpaired electrons and 83% of the atoms' spin on two O, one O atom nearby moves 1.7 Å, into the empty site, and then has 1 O at 1.25 Å. At a charge of +1, with one unpaired electron and 87% of the atoms' spin on two O, one O atom nearby moves 1.8 Å, into the empty site, and then has 2 O at 1.30 to 1.44 Å.", "Formation energy, not settled: 3.97 eV with the Fermi level in mid-gap (2.50 eV at the valence-band top and −1.21 eV at the conduction-band bottom), under the conditions of growth that favour the defect most, with a chemical potential, counted from the element at 0 K, of −4.00 eV for Ge, in equilibrium with O₂ gas at 1000 K and 1 bar and solid Li₄GeO₄ from the Materials Project. Under the conditions that favour it least, it costs 4.00 eV more. Where the energy is below zero, the defect would form until it had moved the Fermi level.", "At a charge of 0 the defect can capture an electron from the conduction-band bottom, which frees 2.90 eV. Its luminescence isn't settled, since its levels aren't, so these numbers are only for information. The atoms then rearrange, by 10.0 amu^½ Å in mass-weighted distance, and give 1.96 eV to phonons, so the emission peaks at 0.94 eV. Of that relaxation, 0.50 eV is the correction for the cell's size, mostly for the ions' polarisation beyond it. The motion and its forces are only those within the cell. An atom moves by 1.5 Å or more, so that distance is too long if a like site lies nearer. By the forces that set off that motion, the phonons' mean energy is 86 meV, and so the Huang–Rhys factor is 23. That makes the band 0.96 eV wide at half its height in the cold, and 1.00 eV at 300 K. The two states' parabolas cross 0.11 eV up, which is the classical barrier to capture without light. Any error in HSE06's gap passes into these energies.", "At a charge of −2 at least one starting structure didn't settle, or rearranged the whole cell, and is left out. At a charge of −2 or above, the vacancy's holes can bond the anions around it in many ways. So further starting structures brought those anions together, or moved one towards the empty site. The most promising new structures, if any, were also relaxed in r²SCAN, and count where it finds them clearly lower. A still lower one isn't ruled out.", "Each charge's spin was chosen at a k-point that splits degenerate levels, and in PBEsol unless another came close there, so a higher one may be the true one. At a charge of −2 and −1 it has in effect become Li on Ge's site beside a vacancy of Li. No barrier to that change was calculated, so a plain vacancy may persist, with other levels. Only the nearest neighbours are listed, so longer bonds may be left out.", "The remaining notes are on the crystal's structure and ground state.", "The crystal lies 5 meV per atom above another structure of this formula, one built by analogy with a form of Li₂SnO₃, in space group C2/c."], "on_the_method": {"known_error": "This sort of defect wasn't checked systematically, but donors' levels deeper than 0.1 eV were 0.4 eV from measured ones on average, and anion vacancies' 0.6 eV; formation energies were 0.5 eV off for Schottky and Frenkel pairs, nearly all in halides, and a like calculation of neutral oxygen vacancies was 0.8 eV off."}}, "run_times": {"this_property": ["Our DFT code, r²SCAN single point (12 atoms, 96 k-points): 5 s on 4 vCPUs (Intel Xeon 6975P-C).", "Our DFT code, HSE06 single point with band energies (12 atoms, 48 k-points, bands at 3 k-points): 31 s on 16 vCPUs (AMD EPYC).", "Our DFT code, r²SCAN single point with band energies (12 atoms, 162 k-points, bands at 4 k-points): 13 s on 4 vCPUs (AMD EPYC).", "Our DFT code, r²SCAN DFPT Γ-point phonons, permittivity and Born charges with their ground state (12 atoms, 96 k-points, further k-points of its own for the field's response): 35 s on 4 vCPUs (AMD EPYC 9R45).", "pydefect, finite-size charge corrections, 47 runs: 2 to 4 s each on 4 vCPUs, summing to 1.8 min.", "Its runs, timed or not, include those on the perfect crystal, and any on an element, but not those behind its hull of competing phases."]}}